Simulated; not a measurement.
{"formula": "C3H7FeN2O2S", "space_group": "P-1", "property": "orbital make-up of the electronic states", "method": {"name": "r²SCAN+rVV10, with Löwdin's projections of the states", "program": "our DFT code", "known_error": "In our tests on 61 crystals, our DFT code and VASP agreed within 0.05 eV on a centre and 1 point on a share nine times in ten, but another choice of orbitals often changes a share by 10 to 60% of itself, and typically moves a centre by 0.1 eV, or by 0.3 for an early metal's d and 0.7 for a metal's p."}, "notes": ["Our DFT code projects the states on free atoms' orbitals, made orthogonal by Löwdin's method, and our own script averages over energy, so counts and shares are approximate.", "A shell's centre is the mean energy of the middle 80% of its filled states, over all its element's atoms, and its marks are the means around their 10% and 90% points. Its count includes its share of the bonds, so a formally empty shell has one too.", "Energies are from the valence-band top, and states are counted down to −12 eV. A shell may have gaps between its marks, so its centre is a mean and needn't be a level. Weight in a distant band can pull a mark far out, and the centre too.", "The shares of the highest filled and the lowest empty state are means over any states that are degenerate with them. Those within 0.3 eV can differ, since a flatter band nearby can outweigh that state.", "The rest of the states lies in shells that aren't named, such as most elements' outer s, or in no orbital, as between the atoms. Most metals' empty p shells aren't projected on, so their neighbours' counts and shares take in part of that weight.", "The remaining notes are on the crystal's structure and ground state.", "Without a U, the gap in r²SCAN+rVV10 of a compound with moments on an open d shell can be several times too narrow.", "r²SCAN+rVV10 can choose the wrong magnetic order, or give one to a crystal that really has none."], "caution": "Some of these results are doubtful; see the notes after them.", "structure": {"cell": {"a": 4.909, "b": 7.698, "c": 9.267, "alpha": 78.15, "beta": 81.43, "gamma": 80.96}, "sites": [["Fe", "2i", 0.0017, 0.1241, 0.3775], ["C", "2i", -0.0034, 0.251, 0.8442], ["C", "2i", 0.0589, 0.719, 0.3166], ["C", "2i", 0.2032, 0.6201, 0.0729], ["O", "2i", 0.4057, 0.5782, 0.6664], ["O", "2i", 0.4171, 0.1054, 0.1369], ["N", "2i", 0.2497, 0.708, 0.6387], ["N", "2i", 0.2568, 0.1054, 0.2431], ["H", "2i", 0.0266, 0.8874, 0.1027], ["H", "2i", 0.0263, 0.5834, 0.3738], ["H", "2i", 0.1697, 0.6434, 0.9564], ["H", "2i", 0.1776, 0.4811, 0.122], ["H", "2i", 0.2121, 0.2684, 0.8485], ["H", "2i", 0.271, 0.738, 0.3253], ["H", "2i", 0.4183, 0.6369, 0.0767], ["S", "2i", 0.182, 0.1291, 0.5813]], "relaxed_in": "r²SCAN+rVV10", "starting_structure": "a measured one from the Crystallography Open Database"}, "values": {"filled_shells": {"Fe 3d": {"electrons_per_atom": 6.5, "centre_eV": -1.95, "lower_mark_eV": -5.9, "upper_mark_eV": -0.5}, "C 2p": {"electrons_per_atom": 3.2, "centre_eV": -4.89, "lower_mark_eV": -8.3, "upper_mark_eV": -2.9}, "O 2p": {"electrons_per_atom": 3.9, "centre_eV": -6.18, "lower_mark_eV": -8.2, "upper_mark_eV": -0.9}, "N 2p": {"electrons_per_atom": 2.9, "centre_eV": -6.6, "lower_mark_eV": -8.1, "upper_mark_eV": -0.8}, "H 1s": {"electrons_per_atom": 0.7, "centre_eV": -5.37, "lower_mark_eV": -10.5, "upper_mark_eV": -2.9}, "S 3p": {"electrons_per_atom": 4.2, "centre_eV": -3.36, "lower_mark_eV": -6.1, "upper_mark_eV": -0.9}}, "shares_within_0.3_eV_of_the_valence_band_top_percent": {"O 2p": 28, "S 3p": 26, "N 2p": 25, "Fe 3d": 15, "H 1s": 1, "C 2p": 1, "the rest": 4}, "shares_within_0.3_eV_of_the_conduction_band_bottom_percent": {"Fe 3d": 58, "S 3p": 27, "N 2p": 5, "O 2p": 3, "C 2p": 1, "H 1s": 1, "the rest": 5}, "shares_of_the_highest_filled_state_percent": {"O 2p": 28, "S 3p": 27, "N 2p": 25, "Fe 3d": 14, "C 2p": 1, "H 1s": 1, "the rest": 3}, "shares_of_the_lowest_empty_state_percent": {"Fe 3d": 58, "S 3p": 25, "N 2p": 6, "O 2p": 4, "H 1s": 1, "C 2p": 1, "the rest": 4}}, "ground_state": {"method": "r²SCAN+rVV10", "program": "our DFT code", "energy_above_hull_meV_per_atom": 386, "magnetic_order": "antiferromagnetic"}, "notes_on_the_results": {"notes": ["What a shell has below the lowest energy that is counted, as in the 2s bands of N, O and F, is left out, so its count can be short. That limit may run through a band here, so the marks and centres of H 1s may depend on it.", "The remaining notes are on the crystal's structure and ground state.", "Its volume ends 6% smaller than in the measured structure from which it began. The calculation leaves out thermal and zero-point expansion."]}, "run_times": {"this_property": ["Our DFT code, r²SCAN+rVV10 single point with density of states, 2 runs (32 atoms, 60 k-points, 576-point k-mesh for the density of states, spin-polarised): 4.0 to 4.8 min each on 16 vCPUs (AMD EPYC)."]}}